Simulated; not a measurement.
{"formula": "Li2PbGeS4", "space_group": "I-42m", "property": "the band gap as a Kohn–Sham gap plus an explicit derivative discontinuity", "method": {"name": "the GLLB-SC potential, starting from the crystal as relaxed in r²SCAN", "program": "GPAW 26.7.0", "run_in": "GLLB-SC", "in_general": "Kuisma and colleagues' potential (2010) models exact exchange, and jumps when an electron is added. It runs self-consistently on the ground state's structure, in any antiferromagnetic order, without spin–orbit coupling. Against measured gaps (Tran and Blaha's list, 2017), at measured cells, ours err by 0.35 eV without bias for 29 common s–p semiconductors. They average 0.8 eV too high for 19 wide-gap insulators, and 0.9 too low for four copper(I) compounds. GPAW gives the levels and the discontinuity, and our own scripts find the band edges. Any check in JDFTx uses pseudopotentials from an atomic solver of our own, since it can't read GPAW's files."}, "values": {"band_gap_in_GLLB-SC_in_eV": 3.89, "excess_of_the_least_direct_gap_over_the_band_gap_in_GLLB-SC_in_eV": 0.11}, "structure": {"cell": {"a": 6.523, "c": 7.871}, "sites": [["Li", "4d", 0, 0.5, 0.25], ["Pb", "2a", 0, 0, 0], ["Ge", "2b", 0, 0, 0.5], ["S", "8i", 0.197, 0.197, 0.3388]], "relaxed_in": "r²SCAN", "starting_structure": "a measured one from the Crystallography Open Database"}, "notes_on_the_results": {"notes": ["Band gap in GLLB-SC, by GPAW, on the structure that r²SCAN gave: 3.89 eV, indirect, from the zone-boundary point k = (0.5, 0, 0.5) to a point near k = (0.29, 0.29, 0.57). The least direct gap is 4.00 eV, at a point near k = (0.69, 0, 0.16). Here k is in the reciprocal axes of the conventional cell.", "The Kohn–Sham levels lie 2.75 eV apart, and the derivative discontinuity raises the empty ones by 1.14 eV.", "Band gap in r²SCAN itself, by our DFT code in the ground state: 2.64 eV, indirect, from the zone-boundary point k = (0.5, 0, 0.5) to a point near k = (0.29, 0.29, 0.57)."]}, "run_times": {"this_calculation": ["GPAW, GLLB-SC ground state and band-edge search (8 atoms, 75 k-points): 60 s on 16 vCPUs (Intel Xeon)."]}}